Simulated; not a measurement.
{"formula": "AgC6F5", "space_group": "Cmcm", "property": "electric field gradients and quadrupole couplings", "method": {"name": "r²SCAN+rVV10", "program": "dft", "known_error": "In our tests on 74 crystals, 83 quadrupole couplings of various elements lay typically 10% from the measured ones, and within 25% four times in five, though small ones can be far off."}, "notes": ["The gradients are for atoms at rest. Vzz is the tensor's principal value of largest size. A site's number counts its element's sites in the structure's order.", "The remaining notes are on the crystal's structure and ground state.", "r²SCAN+rVV10 puts Cu's and Ag's filled d levels too high, so such a compound's gap is typically 1 to 2 eV too narrow, and can close."], "caution": "Some of these results are doubtful; see the notes after them.", "values": {"sites": {"Ag": {"Vzz_1e21_V_per_m2": -24.2, "asymmetry": 0.01, "Vzz_axis": "towards a neighbouring C"}, "C1": {"Vzz_1e21_V_per_m2": 1.85, "asymmetry": 0.72}, "C2": {"Vzz_1e21_V_per_m2": 4.04, "asymmetry": 0.66}, "C3": {"Vzz_1e21_V_per_m2": 3.77, "asymmetry": 0.91}, "C4": {"Vzz_1e21_V_per_m2": 4.4, "asymmetry": 0.36}, "F1": {"Vzz_1e21_V_per_m2": 28.7, "asymmetry": 0.17}, "F2": {"Vzz_1e21_V_per_m2": 29.0, "asymmetry": 0.11}, "F3": {"Vzz_1e21_V_per_m2": 27.9, "asymmetry": 0.16}}}, "structure": {"cell": {"a": 9.678, "b": 11.279, "c": 5.517}, "sites": [["Ag", "4a", 0, 0, 0], ["C", "4c", 0, 0.1503, 0.25], ["C", "4c", 0, 0.4008, 0.25], ["C", "8g", 0.1216, 0.2168, 0.25], ["C", "8g", 0.1239, 0.3393, 0.25], ["F", "4c", 0, 0.5186, 0.25], ["F", "8g", 0.2429, 0.3996, 0.25], ["F", "8g", 0.245, 0.1619, 0.25]], "relaxed_in": "r²SCAN+rVV10", "starting_structure": "a measured one from the Crystallography Open Database"}, "ground_state": {"method": "r²SCAN+rVV10", "program": "dft", "energy_above_hull_meV_per_atom": 391, "magnetic_order": "none"}, "notes_on_the_results": {"notes": ["By Löwdin's projections, Ag's d orbitals hold 9.81 electrons, and dxy + dx²−y² − (dxz + dyz)/2 − dz² is +0.14, with z along the axis of Vzz. These counts move charge from anions to cations, so they compare only between sites with like neighbours, and to about 0.03 electron. A positive imbalance makes Vzz more positive, but uneven p orbitals, which aren't counted, often outweigh it.", "Where the asymmetry is near 1, Vzz's sign and axis say little."]}, "run_times": {"this_property": ["r²SCAN+rVV10 single point with electric field gradients (24 atoms, 128 k-points): 13 s on 16 vCPUs (AMD EPYC).", "r²SCAN+rVV10 single point (24 atoms, 128 k-points): 19 s on 16 vCPUs (AMD EPYC).", "Together these used 8.5 vCPU-minutes."]}}